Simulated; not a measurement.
{"material": "amorphous Si₇₇Zr₁₂Ba₁₁ oxynitride with 47% N", "family": "silicate glasses and oxynitrides", "design": {"base": "Si", "second": "Ba", "second_percent": 11, "third": "Zr", "third_percent": 12, "fourth": null, "fourth_percent": 0, "nitrogen": 47}, "nominal_atomic_percent": {"Ba": 4.35, "N": 28.43, "O": 32.05, "Si": 30.43, "Zr": 4.74}, "method": "One cell of this glass, which learned potentials quenched from the melt and DFT then relaxed. One cell's values scatter about the glass's. Springs kept the hot anions from pairing. So fast a quench leaves more disorder than a real glass has, and the composition may really crystallise or unmix. VASP then calculated the cells in r²SCAN+rVV10 at one k-point, without spin. A cell counts as relaxed if no force is over 0.15 eV/Å. A learned potential proposes how the ions follow a strain or a field, and directions in which it slides are pinned. That can leave one cell's modulus a fifth too high. The moduli are Voigt's averages, an upper bound. Neighbours are counted within 1.32 times the cation's usual distance to its three nearest anions, and their means are over the cations. The mean bond length averages each kind of bond's median. The formation energy is from the elements' crystals and molecules, whose runs had their own cutoff and k-meshes, with no correction. The electrons' responses are plain r²SCAN's. The spectrum is of independent electrons on a finer mesh, with the empty bands raised by HSE06's shift. Tauc's line is fitted where α is 30,000 to 200,000 per cm, and no gap is given where it ends well below the cells' lowest transitions. The index is at 633 nm, from ε∞ in a finite field, with that spectrum's dispersion.", "check_against_measurements": {"summary": "Against measurements on dense films and bulk glasses of oxides and oxynitrides, this method's mean error, and its root-mean-square error in a change, were: density 1% low and 5% (45 cases); Young's modulus 18% low and 21% (29 cases); index 1% high and 3% (34 cases); dielectric constant κ 3% low and 37% (76 cases); Tauc gap 13% low and 23% (31 cases, and 1 with no value). Over amorphous materials of all sorts, they were 1% high and 2% for 50 bond lengths, and 1% high and 13% for 53 coordination numbers. No formation energy or thermal conductivity was compared.", "properties": {"density": {"bar": "met", "least_change_taken_as_resolved": "12%"}, "Young's modulus": {"bar": "missed, with an error in a change of 21% (23% among films), against a bar of 11% and 64% for predicting no change", "least_change_taken_as_resolved": "26%"}, "refractive index": {"bar": "missed, with an error in a change of 4.1% among films, against a bar of 3.5% and 19% for predicting no change", "least_change_taken_as_resolved": "7%"}, "dielectric constant κ": {"bar": "missed, with an error in a change of 37% (45% among films), against a bar of 15% and 90% for predicting no change", "least_change_taken_as_resolved": "57%"}, "Tauc gap": {"bar": "missed, with an error in a change of 23%, against a bar of 9% and 39% for predicting no change", "least_change_taken_as_resolved": "26%"}, "mean bond length": {"bar": "missed, with an error in a change of 2.7% among films, against a bar of 2% and 22% for predicting no change", "least_change_taken_as_resolved": "4%"}, "mean coordination number": {"bar": "missed, with an error in a change of 13% (15% among films), against a bar of 10% and 69% for predicting no change", "least_change_taken_as_resolved": "17%"}}}, "atoms_in_the_cell": {"Ba": 5, "N": 28, "O": 31, "Si": 30, "Zr": 4}, "density_g_per_cm3": 3.425, "youngs_modulus_gpa": 105.02, "mean_coordination": 4.538, "mean_bond_length_angstrom": 1.988, "formation_energy_ev_per_atom": -2.122, "static_dielectric_constant": 9.44, "refractive_index": 1.842, "tauc_gap_ev": 3.602, "bulk_modulus_gpa": 67.743, "shear_modulus_gpa": 42.291, "electronic_dielectric_constant": 3.293, "hse06_gap_between_levels_at_gamma_ev": 3.921, "failures": [], "structure_from_the_learned_potential": {"cubic_cell_side_angstrom": 11.044, "positions_angstrom": {"Ba": [[6.891, 2.424, 2.71], [3.383, 0.803, 7.086], [10.753, 4.161, 7.953], [5.963, 2.629, 9.349], [7.401, 4.822, 5.428]], "N": [[7.675, 1.546, 5.44], [5.897, 7.974, 10.107], [0.377, 7.571, 4.183], [11.016, 6.502, 10.082], [2.906, 10.415, 1.314], [4.356, 5.889, 5.885], [9.48, 0.685, 9.688], [4.274, 10.422, 3.824], [9.438, 8.277, 10.942], [5.472, 7.528, 3.587], [8.645, 5.447, 0.199], [1.31, 6.738, 6.379], [7.278, 5.577, 2.719], [2.05, 8.685, 8.213], [0.415, 10.224, 0.076], [2.998, 1.635, 3.016], [1.278, 7.848, 1.409], [3.693, 6.232, 9.433], [10.196, 8.408, 7.932], [10.089, 6.384, 2.027], [9.493, 6.356, 6.131], [0.98, 9.591, 5.914], [7.273, 10.117, 10.135], [0.212, 10.822, 8.226], [5.023, 6.253, 1.069], [4.132, 10.547, 9.703], [2.736, 3.456, 5.332], [9.263, 3.75, 2.653]], "O": [[5.391, 3.624, 4.63], [7.015, 8.185, 1.584], [5.522, 10.009, 1.089], [0.107, 5.021, 4.435], [1.404, 10.453, 3.465], [7.336, 1.682, 0.124], [4.598, 1.339, 0.776], [7.439, 8.072, 7.173], [1.554, 4.349, 9.757], [10.18, 0.419, 4.848], [8.243, 4.128, 8.718], [0.714, 2.779, 3.415], [4.45, 8.529, 7.98], [2.761, 8.463, 10.605], [0.927, 1.77, 9.767], [5.944, 11.004, 7.132], [1.565, 1.154, 5.288], [9.806, 1.709, 7.155], [3.75, 5.531, 3.506], [6.291, 5.367, 9.792], [3.389, 2.516, 9.042], [8.391, 10.611, 7.271], [7.077, 10.029, 4.882], [8.685, 6.703, 8.862], [2.466, 5.249, 1.247], [3.124, 8.04, 4.857], [2.376, 2.657, 0.543], [9.827, 3.128, 5.173], [10.188, 9.084, 2.375], [8.901, 10.806, 1.064], [4.463, 3.649, 1.817]], "Si": [[2.93, 10.932, 2.97], [0.664, 10.895, 4.849], [7.945, 5.338, 9.707], [2.152, 2.866, 9.996], [9.99, 9.608, 0.866], [1.792, 9.275, 0.693], [9.617, 0.35, 8.026], [10.027, 7.718, 9.444], [8.18, 0.398, 10.768], [8.748, 5.2, 2.007], [10.484, 3.711, 3.759], [7.217, 0.07, 6.077], [5.154, 6.476, 10.342], [4.22, 6.879, 4.48], [3.928, 5.199, 1.856], [4.249, 10.827, 0.33], [0.147, 0.35, 9.879], [9.325, 1.65, 5.565], [6.274, 6.791, 2.227], [10.982, 6.341, 5.326], [3.373, 9.132, 9.179], [3.528, 2.314, 1.572], [6.553, 9.009, 0.189], [0.029, 7.691, 2.553], [1.541, 8.084, 5.269], [9.888, 6.614, 0.383], [4.055, 4.373, 5.025], [2.051, 2.398, 4.264], [8.923, 7.439, 7.23], [0.623, 9.312, 7.584]], "Zr": [[1.951, 6.321, 10.727], [6.368, 9.316, 8.396], [3.182, 6.855, 7.475], [5.892, 9.552, 3.354]]}}, "structure_relaxed_by_dft": {"cubic_cell_side_angstrom": 11.049, "positions_angstrom": {"Ba": [[6.869, 2.413, 2.692], [3.369, 0.787, 7.121], [10.736, 4.137, 7.961], [5.966, 2.605, 9.324], [7.442, 4.844, 5.352]], "N": [[7.678, 1.536, 5.431], [5.898, 7.986, 10.109], [0.376, 7.57, 4.191], [11.024, 6.52, 10.079], [2.916, 10.42, 1.32], [4.37, 5.897, 5.887], [9.487, 0.701, 9.707], [4.294, 10.426, 3.832], [9.436, 8.285, 10.944], [5.487, 7.54, 3.59], [8.665, 5.435, 0.187], [1.312, 6.737, 6.383], [7.278, 5.58, 2.692], [2.061, 8.693, 8.208], [0.41, 10.234, 0.089], [3.014, 1.637, 3.024], [1.279, 7.856, 1.416], [3.689, 6.245, 9.442], [10.206, 8.403, 7.927], [10.1, 6.381, 2.017], [9.499, 6.348, 6.136], [0.991, 9.597, 5.922], [7.275, 10.137, 10.132], [0.205, 10.822, 8.244], [5.011, 6.275, 1.069], [4.136, 10.544, 9.712], [2.732, 3.478, 5.338], [9.252, 3.755, 2.677]], "O": [[5.399, 3.624, 4.632], [7.011, 8.196, 1.576], [5.538, 10.033, 1.088], [0.096, 5.02, 4.438], [1.424, 10.455, 3.475], [7.332, 1.693, 0.137], [4.599, 1.349, 0.775], [7.437, 8.069, 7.172], [1.545, 4.364, 9.767], [10.198, 0.406, 4.867], [8.227, 4.122, 8.702], [0.726, 2.78, 3.41], [4.459, 8.517, 7.984], [2.754, 8.474, 10.616], [0.949, 1.769, 9.756], [5.936, 11.018, 7.139], [1.575, 1.161, 5.297], [9.794, 1.709, 7.165], [3.764, 5.547, 3.507], [6.289, 5.37, 9.8], [3.401, 2.548, 9.052], [8.377, 10.622, 7.301], [7.08, 10.008, 4.908], [8.684, 6.699, 8.863], [2.456, 5.254, 1.256], [3.125, 8.04, 4.85], [2.376, 2.664, 0.546], [9.854, 3.108, 5.179], [10.193, 9.081, 2.378], [8.894, 10.806, 1.066], [4.459, 3.664, 1.822]], "Si": [[2.947, 10.938, 2.979], [0.681, 10.899, 4.861], [7.944, 5.332, 9.705], [2.152, 2.883, 10.006], [9.99, 9.609, 0.868], [1.791, 9.288, 0.705], [9.618, 0.352, 8.047], [10.027, 7.728, 9.443], [8.181, 0.409, 10.778], [8.756, 5.198, 1.996], [10.494, 3.701, 3.762], [7.213, 0.069, 6.083], [5.152, 6.485, 10.344], [4.239, 6.892, 4.486], [3.923, 5.216, 1.858], [4.253, 10.838, 0.332], [0.148, 0.36, 9.896], [9.328, 1.637, 5.57], [6.272, 6.802, 2.22], [10.989, 6.34, 5.334], [3.38, 9.125, 9.188], [3.529, 2.322, 1.576], [6.561, 9.025, 0.18], [0.031, 7.689, 2.562], [1.545, 8.09, 5.273], [9.898, 6.616, 0.377], [4.062, 4.383, 5.026], [2.063, 2.405, 4.269], [8.924, 7.436, 7.232], [0.629, 9.319, 7.592]], "Zr": [[1.945, 6.328, 10.743], [6.372, 9.322, 8.395], [3.186, 6.844, 7.481], [5.919, 9.566, 3.343]]}}, "run_times": ["melt and quench on the learned potential PET-MAD-S 1.6 (with VASP's single points, to correct its pressure), 6 runs (98 to 99 atoms): 5,404 to 7,502 s each on 4 vCPUs (AMD EPYC).", "r²SCAN+rVV10 relaxation in VASP, 6 runs (98 to 99 atoms): 355 to 1,471 s each on 16 vCPUs (AMD EPYC).", "r²SCAN response to a field in VASP, 4 runs (98 to 99 atoms): 1,247 to 1,582 s each on 16 vCPUs (AMD EPYC).", "r²SCAN+rVV10 force constants in VASP, 4 runs (98 to 99 atoms): 476 to 1,558 s each on 16 vCPUs (AMD EPYC).", "r²SCAN+rVV10 elastic constants in VASP, 6 runs (98 to 99 atoms): 792 to 1,248 s each on 16 vCPUs (AMD EPYC, Intel Xeon).", "HSE06 levels in VASP, 4 runs (98 to 99 atoms): 211 to 470 s each on 16 vCPUs (AMD EPYC).", "r²SCAN optical spectrum in VASP, 4 runs (98 to 99 atoms): 476 to 793 s each on 16 vCPUs (AMD EPYC).", "r²SCAN response to a field in VASP (again, by damped steps, as the Born charges had missed their sum rule) (99 atoms): 1,949 s on 16 vCPUs (AMD EPYC)."]}